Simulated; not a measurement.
{"formula": "CrPS4", "space_group": "C2/m", "property": "magnetic ground state among collinear orders", "method": {"name": "r²SCAN+rVV10", "program": "dft", "known_error": "On insulators without a U in our tests, it told rightly whether a magnet has a net moment or is an antiferromagnet in 124 of 135, missed measured ordered moments by 0.4 μB on average, and gave an order to 9 of 22 that really have none. Its competing phases and elements may have used any of our builds. Put on one zero, their energies agreed within 0.13 meV per atom in nine of ten, but about one magnetic run in fifty ended in another state."}, "notes": ["The moments are spins alone, and a site's is that within a sphere whose radius is about 0.4 of its atom's shortest bond.", "A label such as S1 counts that element's sites, in the structure's order.", "A crystal with this formula and space group has been made, but this one began from another, predicted structure, and needn't have the same arrangement of atoms."], "caution": "Some of these results are doubtful; see the notes after them.", "structure": {"cell": {"a": 12.654, "b": 3.284, "c": 5.821, "beta": 115.23}, "sites": [["Cr", "2a", 0, 0, 0], ["P", "2d", 0, 0.5, 0.5], ["S", "4i", 0.1145, 0, 0.7699], ["S", "4i", 0.3872, 0, 0.7042]], "relaxed_in": "r²SCAN+rVV10", "starting_structure": "a calculated one from the Alexandria database"}, "values": {"magnetic_order": "antiferromagnetic", "kind_of_order_is_decided_in_this_method": true, "net_moment_μB_per_formula_unit": 0.0, "site_moments_μB": {"Cr": [2.48, -2.48], "S1": [0.09, -0.09]}, "list_of_orders": [{"order": "the ground state's order (spins opposed in all of the Cr–Cr pairs at 3.28 Å, all at 5.83 Å and 1/3 at 6.56 Å)", "energy_meV_per_magnetic_atom": -41}, {"order": "spins opposed in none of the Cr–Cr pairs at 3.28 Å, all at 5.83 Å and none at 6.56 Å", "energy_meV_per_magnetic_atom": -9.5}, {"order": "spins opposed in none of the Cr–Cr pairs at 3.28 Å, all at 5.83 Å and 2/3 at 6.56 Å", "energy_meV_per_magnetic_atom": -8.7}, {"order": "spins opposed in all of the Cr–Cr pairs at 3.28 Å, none at 5.83 Å and 1/3 at 6.56 Å", "energy_meV_per_magnetic_atom": -8.2}, {"order": "parallel spins", "energy_meV_per_magnetic_atom": 0}]}, "ground_state": {"method": "r²SCAN+rVV10", "program": "dft", "energy_above_hull_meV_per_atom": 100}, "notes_on_the_results": {"notes": ["By their coarse meshes of k-points, the list's energies can be several meV off.", "The crystal lies 100 meV per atom above another structure of this formula, in space group C2/m too but 11% larger in volume.", "Spins are opposed in all of the Cr–Cr pairs at 3.28 Å. The spins form alternating (1 1 −1) layers, 2.9 Å apart.", "This is the lowest state found from 12 collinear starts. The list's distances and energies, per Cr, are from rougher runs with fewer k-points, on the structure relaxed from parallel spins. With the two compared states relaxed and with the full k-points, this state lies 48 meV per Cr below parallel spins. The list leaves out further states, from +3.9 up.", "Calculated moments can open a gap as narrow as this crystal's in one that is really a metal, as r²SCAN's do in TaSe₂, though a real gap may also be wider."]}}